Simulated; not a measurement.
{"formula": "CdSe", "space_group": "P6_3mc", "property": "the optical frequencies, with the atoms that move in each", "method": {"name": "lattice dynamics at Γ, starting from the crystal as relaxed in r²SCAN", "program": "our DFT code", "run_in": "r²SCAN", "as_run": ["Our DFT code calculated the vibrations at Γ by perturbation theory in r²SCAN, for the relaxed crystal."], "in_general": "The harmonic frequencies at the zone centre of the primitive cell are calculated in the ground state's own method and magnetic order, for a metal or an insulator. They leave out the longitudinal shift, anharmonicity and the rest of the zone, so they can't show that a crystal is stable. Against 15 or more crystals' measurements, r²SCAN's and HSE06's highest frequency was typically 2 or 3% off, more if soft. Our DFT code gives the force constants, or VASP the forces on displaced atoms, from which our own scripts take them. The scripts impose the crystal's symmetry and the acoustic sum rule, and find the modes."}, "notes": ["Our DFT code calculated the vibrations at Γ by perturbation theory in r²SCAN, for the relaxed crystal."], "structure": {"cell": {"a": 4.342, "c": 7.076}, "sites": [["Cd", "2b", "1/3", "2/3", 0], ["Se", "2b", "1/3", "2/3", 0.376]], "relaxed_in": "r²SCAN", "starting_structure": "a measured one from the Crystallography Open Database"}, "values": {"lowest_optical_vibration_at_Γ_in_cm⁻¹": 34, "highest_vibration_at_Γ_without_the_longitudinal_shift_in_cm⁻¹": 184}, "notes_on_the_results": {"notes": ["Optical vibrations at Γ in cm⁻¹, each with the element that has the largest share of its kinetic energy: 34 (×2, 65% Cd), 122 (86% Cd), 160 (59% Se), 165 (×2, 59% Se), 168 (×2, 65% Se), 184 (86% Se). In a polar crystal these are the transverse frequencies.", "Each element's frequency in cm⁻¹, if one of its atoms moved in every primitive cell, all in step, with the other atoms held, as a root mean square over sites and directions: Cd 109 and Se 139. The root mean square of all the frequencies at Γ, with the three acoustic ones as zero, is 125 cm⁻¹."]}, "run_times": {"this_calculation": ["Our DFT code, r²SCAN DFPT Γ-point phonons with their ground state (4 atoms, 245 k-points): 80 s on 4 vCPUs (Intel Xeon).", "Our DFT code, r²SCAN DFPT Γ-point phonons with their ground state (4 atoms, 1,008 k-points): 74 s on 16 vCPUs (Intel Xeon).", "Together these used 25 vCPU-minutes."]}}